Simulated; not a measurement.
{"formula": "InVO(PO4)", "space_group": "P-1", "property": "magnetic ordering temperature, exchange couplings and magnons", "method": {"name": "r²SCAN+U (U = 1 eV on V) fit to collinear orders' energies, with a classical Monte Carlo", "program": "The DFT code and UppASD 6.0.2", "known_error": "On oxides and fluorides with a U it was mostly too low, and came within a quarter of the measured ordering temperature for 7 of 9 in our first test but only 1 of 11 in a second, where it gave 0.1 to 2 times the measured one, and it was far too high for a ferromagnetic iodide."}, "notes": ["These values belong to the calculated collinear order, which may well not be the real one, and another order would have others.", "The couplings are from the energies of collinear orders, with the relaxed crystal held. 24 runs were made, in cells of up to 32 atoms. The k-meshes have 24 to 48 points.", "The Curie–Weiss temperature is much rougher than an ordering temperature, and can have the wrong sign where couplings compete.", "With the same couplings, quantum spins S would have mean-field and Curie–Weiss temperatures (S + 1)/S times as large as these classical ones.", "With a U the couplings and magnons may still be too strong. Classical spins order too low, which can hide that in the temperature.", "The remaining notes are on the crystal's structure and ground state.", "In our tests on oxides, the gap in r²SCAN with a U missed measured ones by 0.5 eV on average, and was about as often too wide as too narrow.", "r²SCAN+U can choose the wrong magnetic order, or give one to a crystal that really has none."], "caution": "Some of these results are doubtful; see the notes after them.", "structure": {"cell": {"a": 5.11, "b": 6.28, "c": 6.674, "alpha": 109.38, "beta": 108.75, "gamma": 95.45}, "sites": [["In", "2i", 0.0748, 0.2922, 0.0134], ["V", "2i", 0.3414, 0.8673, 0.7445], ["P", "2i", 0.3312, 0.3117, 0.5988], ["O", "2i", 0.0801, 0.2909, 0.3849], ["O", "2i", 0.2318, 0.1649, 0.7173], ["O", "2i", 0.2697, 0.9903, 0.0394], ["O", "2i", 0.4222, 0.7696, 0.4629], ["O", "2i", 0.4384, 0.5653, 0.7745]], "relaxed_in": "r²SCAN+U (U = 1 eV on V)", "starting_structure": "a guess, made by putting other elements into another crystal's structure, and relaxing or resizing it with learned potentials"}, "values": {"neel_temperature_K": null}, "ground_state": {"method": "r²SCAN+U", "program": "dft", "energy_above_hull_meV_per_atom": 0, "magnetic_order": "antiferromagnetic"}, "notes_on_the_results": {"notes": ["The fit is too poor for any of the figures below to be given as a value. Such a misfit comes from couplings of more than two spins, from orbitals that are filled differently in different orders, or from longer couplings than could be fitted.", "They are fitted to E = −Σ J e·e over pairs of unit vectors, so a positive J favours parallel spins. There are 7 couplings, out to 5.6 Å, which take in those of longer bonds. Of the couplings, 3 are too small to tell from none, and taken as none. The fit misses the energies by 0.26 meV per spin, where those energies span 3.8 meV per spin. The spins are V 2.0 μB, by the orders' net moments.", "The chief couplings in meV, each with the first atom's number of such neighbours and how their spins lie: V–V +0.76 (1 at 3.03 Å, parallel), −0.31 (1 at 4.75 Å, parallel), +0.55 (2 at 5.11 Å, parallel), −1.45 (1 at 5.42 Å, opposed).", "All of one atom's couplings add up to: V +3.00 meV. In such a sum each counts as positive where it favours this order. In the model, parallel spins lie 1.5 meV per spin above this order, with the structure held.", "Cooled in UppASD, the model ends in another collinear order, 0.31 meV per spin below this order. That gain is 17.1% of the cooled state's energy. In that state the V–V pairs at 4.75 Å that are parallel in this order have a mean cosine of −1.00. The gain is under twice what the fit misses its own energies by, so it doesn't show which state is really lower.", "In a classical Monte Carlo (UppASD) the cooled state orders at 8.4 K, against 14 K in mean field. That state isn't the collinear order that was calculated. The Curie–Weiss temperature is +0.35 K."]}, "run_times": {"this_property": ["r²SCAN+U single point, 22 runs (32 atoms, spin-polarised): from 11 s to 25 s (both of those: 24 k-points) on 16 vCPUs (AMD EPYC), summing to 6.0 min.", "r²SCAN+U single point, 2 runs (16 atoms, 48 k-points, spin-polarised): 46 to 86 s each on 4 vCPUs (AMD EPYC).", "UppASD, classical Heisenberg Monte Carlo temperature scan with the model's ground state (4 spins and 10 couplings per cell, supercells of some thousands of spins): 22 s on 16 vCPUs (Intel Xeon).", "Together these used 1.9 vCPU-hours."]}}